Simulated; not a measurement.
{"material": "amorphous Y₂O₃ on monolayer MoSe₂", "family": "amorphous insulators on monolayer channels", "design": {"channel": "MoSe2", "host": "Y", "guest": null, "share": 0.4, "nitrogen": 0}, "what": "one periodic stack of amorphous Y₂O₃ and monolayer MoSe₂, with two interfaces", "formula": "Mo12Y46H8O73Se24", "method": "A stack is periodic, with one perfect trigonal prismatic sheet of 12 formula units between the two faces of a film of the insulator. The film was melted and quenched alone by the learned potential PET-MAD, with every mass set to 25 u, and four hydrogens on each face, which extra anions balance (two H₂O in an oxide). Restraints kept it within 21 Å, the anions apart, and each hydrogen on an anion near its face. That potential, with D3's dispersion, laid the sheet on the film and set the stack's height. Then r²SCAN+rVV10 relaxed its atoms for up to about eight steps at Γ, and r²SCAN at one other k-point lined up the sheet and the film's middle by the potentials at their atoms. The insulator's edges are medians over 6 cells of the glass alone, which PET-MAD quenched and r²SCAN relaxed. They are from PBE0 with 1/ε∞ of exact exchange, in one snapshot of PET-MAD's zero-point and 300 K vibrations. The sheet is cut from the 2H crystal, as r²SCAN+rVV10 relaxes that. Its edges are the free sheet's in HSE06, each moved as spin–orbit coupling moves r²SCAN's. The code is our DFT code, but for the crystal, the spin–orbit shifts and the glass's ε∞, which are VASP's.", "check_against_measurements": {"summary": "This method failed its check, against 20 barriers for holes by photoemission on MoS₂ and WS₂ of one or more layers. A change of insulator was 1.31 eV off (root mean square), where 0.5 was allowed and predicting no change gives 1.28. The values were 1.0 eV off, and the worst, one each of TiO₂ and ZnO, 2.5 eV. Three changes of channel on silica were 0.95 eV off, against 0.57. Six conduction edges by internal photoemission were from 0.4 eV too low to 1.4 eV too high. These figures are from before hydrogen was tethered to the anions in the melt. The channel's gap, which the barrier for electrons subtracts, is unchecked, as are the density, the permittivity and the bonds.", "properties": {}}, "caveats": ["The barriers rest on the dipoles of the film's faces, which the potential and the assumed amount of hydrogen set, and the standard errors leave that out. The potential feels no long-range field, and nothing keeps a film unpolarised. So a stack's barriers are for the film's middle, between faces whose own can differ by 2 eV. An insulator that is grown on a sheet may meet it quite differently, and its screening of the sheet's gap isn't included.", "A stack has a gap if r²SCAN gives it over 0.3 eV at its one k-point. The others are averaged in, and the mean is unsound if they are the majority.", "By our own rule, a cell is partly crystallised if its cations' strongest Bragg peak is over half a perfect crystal's. Glassy ones have 0.15 to 0.4 of it, and some lie between.", "The hybrid's gaps of these glasses can miss those of real films by about 2 eV either way. Silica's is 9.9 eV against a measured 8.9 (Afanas'ev and Stesmans, 2000).", "The quick quench leaves defects in some films, such as molecules of water, or silicon with under four anions."], "this_stack": {"electron_barrier_ev": 3.07, "hole_barrier_ev": 0.595, "r2scan_gap_at_one_k_point_ev": 1.241}, "mean_of_all_stacks": {"electron_barrier_ev": 2.875, "hole_barrier_ev": 0.791, "percent_with_a_gap": 100.0}, "partly_crystallised": false, "strongest_bragg_peak_of_the_cations": 0.332, "closest_pair_across_without_hydrogen": {"atoms": "Se–O", "angstrom": 3.08}, "hydrogens_on_no_anion": 0, "oxygens_with_two_or_more_hydrogens": 0, "quench_ps": 14.4, "structure_from_learned_potential": {"lattice_angstrom": [[11.46, 0.0, 0.0], [-5.73, 9.924, 0.0], [0.0, 0.0, 25.23]], "sites_fractional": [["Mo", 0.1498, 0.6392, 0.0649], ["Se", 0.8172, 0.307, 0.998], ["Se", 0.8159, 0.305, 0.13], ["Mo", 0.3157, 0.9706, 0.0645], ["Se", 0.9838, 0.6391, 0.9992], ["Se", 0.9831, 0.639, 0.1308], ["Mo", 0.1504, 0.1387, 0.0654], ["Se", 0.8174, 0.8055, 0.9986], ["Se", 0.8156, 0.8052, 0.1295], ["Mo", 0.3152, 0.4711, 0.0645], ["Se", 0.9856, 0.1406, 0.999], ["Se", 0.9838, 0.1434, 0.1283], ["Mo", 0.4834, 0.8054, 0.0638], ["Se", 0.1499, 0.4742, 0.9989], ["Se", 0.15, 0.473, 0.1304], ["Mo", 0.4847, 0.3059, 0.0655], ["Se", 0.1497, 0.9718, 0.9994], ["Se", 0.1496, 0.9711, 0.1304], ["Mo", 0.6503, 0.6391, 0.0643], ["Se", 0.3179, 0.3027, 0.0008], ["Se", 0.3171, 0.3063, 0.1312], ["Mo", 0.8175, 0.9727, 0.0639], ["Se", 0.4825, 0.6373, 0.9981], ["Se", 0.482, 0.6378, 0.1291], ["Mo", 0.6514, 0.1401, 0.0636], ["Se", 0.3161, 0.8054, 0.9986], ["Se", 0.3181, 0.8053, 0.1298], ["Mo", 0.8179, 0.4721, 0.0648], ["Se", 0.4828, 0.1393, 0.9989], ["Se", 0.4827, 0.1366, 0.1287], ["Mo", 0.9828, 0.8048, 0.0649], ["Se", 0.6506, 0.4719, 0.9994], ["Se", 0.6517, 0.4738, 0.1303], ["Mo", 0.9834, 0.3087, 0.0639], ["Se", 0.6508, 0.9724, 0.9981], ["Se", 0.6507, 0.9734, 0.129], ["Y", 0.7026, 0.726, 0.7238], ["Y", 0.575, 0.7909, 0.4009], ["O", 0.3983, 0.3306, 0.3778], ["Y", 0.6896, 0.9298, 0.5199], ["Y", 0.9642, 0.8505, 0.813], ["O", 0.5436, 0.4852, 0.2712], ["O", 0.9442, 0.2887, 0.4759], ["O", 0.4984, 0.9985, 0.6519], ["O", 0.2115, 0.2615, 0.5242], ["O", 0.3973, 0.4491, 0.6224], ["Y", 0.5288, 0.0998, 0.4282], ["Y", 0.4629, 0.061, 0.5752], ["O", 0.3094, 0.4835, 0.4613], ["O", 0.5715, 0.4864, 0.862], ["O", 0.5299, 0.5417, 0.7616], ["Y", 0.3831, 0.8925, 0.3231], ["O", 0.3844, 0.7155, 0.8217], ["O", 0.9785, 0.1981, 0.8004], ["O", 0.801, 0.8885, 0.7805], ["O", 0.8013, 0.0838, 0.5787], ["Y", 0.9523, 0.7904, 0.3738], ["Y", 0.3149, 0.7484, 0.4862], ["O", 0.6177, 0.7791, 0.2356], ["O", 0.1252, 0.2651, 0.6771], ["Y", 0.8972, 0.1526, 0.4073], ["Y", 0.7742, 0.506, 0.2565], ["O", 0.5971, 0.9212, 0.3296], ["O", 0.5116, 0.0805, 0.7746], ["O", 0.3244, 0.9666, 0.2463], ["O", 0.3829, 0.1884, 0.5877], ["O", 0.0611, 0.9398, 0.4372], ["Y", 0.2098, 0.2083, 0.6049], ["O", 0.8408, 0.597, 0.4156], ["Y", 0.0732, 0.1914, 0.2901], ["O", 0.2568, 0.3883, 0.8909], ["Y", 0.7244, 0.2254, 0.3132], ["O", 0.5822, 0.5591, 0.4449], ["Y", 0.775, 0.9134, 0.2969], ["Y", 0.1653, 0.209, 0.8332], ["O", 0.8327, 0.9068, 0.6694], ["Y", 0.5578, 0.3926, 0.6178], ["Y", 0.4821, 0.6199, 0.5554], ["Y", 0.8709, 0.5534, 0.7028], ["O", 0.2738, 0.57, 0.6946], ["Y", 0.5139, 0.8897, 0.7727], ["O", 0.4165, 0.8775, 0.4136], ["O", 0.5539, 0.8038, 0.7049], ["O", 0.1845, 0.8947, 0.3448], ["O", 0.2375, 0.1445, 0.2892], ["O", 0.6135, 0.2639, 0.2399], ["Y", 0.8886, 0.3189, 0.7897], ["O", 0.0239, 0.4902, 0.8439], ["O", 0.7816, 0.1436, 0.7136], ["Y", 0.2525, 0.4408, 0.3787], ["O", 0.0409, 0.6192, 0.6455], ["O", 0.2767, 0.6139, 0.5654], ["O", 0.1099, 0.2212, 0.3789], ["Y", 0.4062, 0.3531, 0.4739], ["O", 0.2644, 0.3982, 0.7883], ["O", 0.7537, 0.2376, 0.3997], ["Y", 0.1485, 0.9627, 0.5139], ["Y", 0.036, 0.6094, 0.559], ["O", 0.7372, 0.7552, 0.3542], ["O", 0.7316, 0.3677, 0.7548], ["O", 0.1434, 0.8184, 0.8097], ["Y", 0.3689, 0.7605, 0.6529], ["O", 0.5418, 0.8174, 0.5946], ["Y", 0.6097, 0.1896, 0.7001], ["O", 0.9579, 0.9957, 0.2335], ["O", 0.6846, 0.4013, 0.3284], ["O", 0.494, 0.1192, 0.3414], ["O", 0.3017, 0.7008, 0.2774], ["O", 0.9565, 0.694, 0.2841], ["O", 0.7254, 0.7604, 0.545], ["O", 0.3582, 0.1304, 0.4567], ["Y", 0.2134, 0.0917, 0.3833], ["O", 0.0028, 0.3958, 0.5822], ["Y", 0.5425, 0.3566, 0.7879], ["O", 0.8335, 0.463, 0.5154], ["O", 0.108, 0.5838, 0.4796], ["O", 0.9913, 0.9711, 0.3279], ["Y", 0.9195, 0.4572, 0.4317], ["O", 0.8628, 0.6864, 0.7561], ["Y", 0.1108, 0.9199, 0.267], ["O", 0.0979, 0.029, 0.7666], ["Y", 0.2866, 0.0058, 0.7715], ["O", 0.6041, 0.0899, 0.5102], ["O", 0.0402, 0.0071, 0.8788], ["O", 0.9691, 0.7501, 0.5369], ["Y", 0.456, 0.266, 0.2944], ["O", 0.2793, 0.8791, 0.5401], ["O", 0.8663, 0.1392, 0.3157], ["Y", 0.9467, 0.076, 0.731], ["O", 0.0694, 0.9998, 0.5868], ["Y", 0.6923, 0.9779, 0.6482], ["Y", 0.8004, 0.2651, 0.5489], ["O", 0.663, 0.2681, 0.6149], ["Y", 0.4145, 0.5447, 0.8369], ["O", 0.3209, 0.8297, 0.7329], ["O", 0.0087, 0.4787, 0.7377], ["O", 0.3499, 0.1946, 0.8152], ["O", 0.7438, 0.6045, 0.6503], ["O", 0.5589, 0.4639, 0.5382], ["Y", 0.1395, 0.407, 0.5154], ["Y", 0.1834, 0.6567, 0.7845], ["O", 0.0763, 0.4826, 0.3714], ["Y", 0.0918, 0.5404, 0.291], ["O", 0.8877, 0.4041, 0.2654], ["Y", 0.345, 0.4258, 0.7089], ["O", 0.2037, 0.4176, 0.2846], ["O", 0.7566, 0.9607, 0.4381], ["Y", 0.8816, 0.8115, 0.6033], ["O", 0.4767, 0.2979, 0.7027], ["Y", 0.7552, 0.6054, 0.4958], ["Y", 0.6108, 0.5313, 0.3649], ["Y", 0.4229, 0.595, 0.267], ["O", 0.449, 0.6065, 0.3507], ["Y", 0.0795, 0.4366, 0.6631], ["O", 0.5065, 0.7578, 0.4864], ["H", 0.3404, 0.9284, 0.215], ["H", 0.5919, 0.2128, 0.2076], ["H", 0.5914, 0.836, 0.2171], ["H", 0.9387, 0.9988, 0.1966], ["H", 0.0172, 0.998, 0.9157], ["H", 0.2595, 0.387, 0.9289], ["H", 0.568, 0.4517, 0.8971], ["H", 0.0454, 0.4854, 0.8803]]}, "structure_after_r2scan": {"lattice_angstrom": [[11.46, 0.0, 0.0], [-5.73, 9.924, 0.0], [0.0, 0.0, 25.23]], "sites_fractional": [["Mo", 0.1192, 0.6168, 0.063], ["Se", 0.7849, 0.2848, 0.9959], ["Se", 0.7861, 0.2832, 0.1284], ["Mo", 0.2852, 0.949, 0.0632], ["Se", 0.9522, 0.6168, 0.9972], ["Se", 0.952, 0.6165, 0.1293], ["Mo", 0.1183, 0.1148, 0.0637], ["Se", 0.7849, 0.7821, 0.9971], ["Se", 0.7859, 0.7843, 0.1294], ["Mo", 0.2844, 0.4488, 0.0635], ["Se", 0.9533, 0.117, 0.9967], ["Se", 0.9505, 0.1205, 0.1264], ["Mo", 0.4515, 0.7831, 0.0631], ["Se", 0.1206, 0.452, 0.9965], ["Se", 0.1175, 0.4497, 0.129], ["Mo", 0.4534, 0.283, 0.0649], ["Se", 0.1187, 0.9492, 0.9972], ["Se", 0.1191, 0.9483, 0.1294], ["Mo", 0.6193, 0.6171, 0.064], ["Se", 0.2865, 0.2796, 0.9998], ["Se", 0.2843, 0.2821, 0.1303], ["Mo", 0.7846, 0.9492, 0.0624], ["Se", 0.4522, 0.6158, 0.9977], ["Se", 0.4508, 0.6158, 0.1294], ["Mo", 0.6194, 0.1173, 0.0621], ["Se", 0.2854, 0.7834, 0.9969], ["Se", 0.2852, 0.7827, 0.129], ["Mo", 0.7855, 0.4497, 0.0632], ["Se", 0.4515, 0.1174, 0.9973], ["Se", 0.4522, 0.1141, 0.1289], ["Mo", 0.9518, 0.7832, 0.0632], ["Se", 0.6179, 0.4495, 0.9985], ["Se", 0.621, 0.4515, 0.1302], ["Mo", 0.9522, 0.2861, 0.0615], ["Se", 0.6179, 0.949, 0.9966], ["Se", 0.619, 0.9514, 0.1282], ["Y", 0.7126, 0.7337, 0.7246], ["Y", 0.5839, 0.8043, 0.4011], ["O", 0.4087, 0.3402, 0.3788], ["Y", 0.701, 0.9392, 0.5202], ["Y", 0.9772, 0.8581, 0.8123], ["O", 0.5586, 0.4994, 0.2717], ["O", 0.9545, 0.2984, 0.4764], ["O", 0.5089, 0.0063, 0.6533], ["O", 0.2182, 0.2635, 0.5256], ["O", 0.4051, 0.4548, 0.6226], ["Y", 0.5416, 0.1074, 0.4289], ["Y", 0.4756, 0.0695, 0.5758], ["O", 0.3234, 0.488, 0.4643], ["O", 0.5764, 0.4884, 0.8626], ["O", 0.5395, 0.5468, 0.7617], ["Y", 0.3884, 0.8993, 0.3242], ["O", 0.3959, 0.7229, 0.8193], ["O", 0.987, 0.2023, 0.8011], ["O", 0.8144, 0.8966, 0.7812], ["O", 0.8108, 0.0927, 0.5792], ["Y", 0.9611, 0.8017, 0.3757], ["Y", 0.3269, 0.7573, 0.488], ["O", 0.6269, 0.7888, 0.2334], ["O", 0.1354, 0.2739, 0.6777], ["Y", 0.9105, 0.1662, 0.4072], ["Y", 0.7794, 0.5168, 0.2587], ["O", 0.6034, 0.9276, 0.3264], ["O", 0.5212, 0.0907, 0.7746], ["O", 0.3109, 0.9315, 0.2409], ["O", 0.3948, 0.1971, 0.5863], ["O", 0.0735, 0.9501, 0.4388], ["Y", 0.2212, 0.2153, 0.6068], ["O", 0.8506, 0.6062, 0.4161], ["Y", 0.0865, 0.1954, 0.2925], ["O", 0.2676, 0.3988, 0.8908], ["Y", 0.7322, 0.2326, 0.3131], ["O", 0.592, 0.5613, 0.4474], ["Y", 0.7864, 0.9219, 0.2975], ["Y", 0.1769, 0.2165, 0.8322], ["O", 0.8419, 0.9132, 0.6699], ["Y", 0.5685, 0.4011, 0.619], ["Y", 0.4943, 0.6286, 0.5549], ["Y", 0.8799, 0.5602, 0.7033], ["O", 0.2822, 0.5798, 0.696], ["Y", 0.5224, 0.8987, 0.7708], ["O", 0.4271, 0.8852, 0.4139], ["O", 0.5635, 0.8095, 0.7041], ["O", 0.1895, 0.8978, 0.3456], ["O", 0.2506, 0.1467, 0.2891], ["O", 0.6138, 0.2668, 0.2399], ["Y", 0.8984, 0.324, 0.7894], ["O", 0.0415, 0.4932, 0.843], ["O", 0.7897, 0.148, 0.7146], ["Y", 0.2693, 0.4445, 0.3819], ["O", 0.05, 0.6275, 0.6458], ["O", 0.287, 0.6218, 0.5662], ["O", 0.1226, 0.2263, 0.3798], ["Y", 0.4178, 0.3563, 0.4776], ["O", 0.2714, 0.4059, 0.7878], ["O", 0.7638, 0.247, 0.3992], ["Y", 0.1599, 0.9725, 0.5163], ["Y", 0.0488, 0.6187, 0.5594], ["O", 0.7464, 0.7689, 0.3574], ["O", 0.7415, 0.3748, 0.755], ["O", 0.1558, 0.8273, 0.8095], ["Y", 0.3785, 0.7687, 0.652], ["O", 0.5507, 0.8293, 0.5929], ["Y", 0.6214, 0.1975, 0.7001], ["O", 0.9714, 0.0046, 0.2338], ["O", 0.6923, 0.4081, 0.3299], ["O", 0.4984, 0.1242, 0.3419], ["O", 0.3049, 0.7036, 0.2768], ["O", 0.9459, 0.7109, 0.2844], ["O", 0.7372, 0.7699, 0.546], ["O", 0.3716, 0.1383, 0.4572], ["Y", 0.2267, 0.0972, 0.3848], ["O", 0.0131, 0.4047, 0.5824], ["Y", 0.5504, 0.3591, 0.7876], ["O", 0.8473, 0.4733, 0.5155], ["O", 0.1213, 0.5922, 0.4796], ["O", 0.0015, 0.9819, 0.3293], ["Y", 0.9318, 0.4665, 0.4324], ["O", 0.8734, 0.6944, 0.7565], ["Y", 0.116, 0.9224, 0.2678], ["O", 0.1103, 0.0376, 0.7657], ["Y", 0.2969, 0.0129, 0.7697], ["O", 0.6154, 0.099, 0.5103], ["O", 0.0304, 0.0165, 0.8793], ["O", 0.9812, 0.7596, 0.5376], ["Y", 0.4667, 0.2813, 0.2989], ["O", 0.2915, 0.8885, 0.5412], ["O", 0.8778, 0.1485, 0.3152], ["Y", 0.9572, 0.083, 0.7306], ["O", 0.0838, 0.005, 0.5909], ["Y", 0.702, 0.9841, 0.6483], ["Y", 0.8113, 0.274, 0.5492], ["O", 0.6736, 0.2766, 0.6153], ["Y", 0.4251, 0.5522, 0.8345], ["O", 0.3302, 0.8387, 0.7318], ["O", 0.0161, 0.4841, 0.737], ["O", 0.3582, 0.1991, 0.8166], ["O", 0.7513, 0.6114, 0.6518], ["O", 0.5716, 0.4737, 0.5402], ["Y", 0.1501, 0.4134, 0.5167], ["Y", 0.1949, 0.6625, 0.7822], ["O", 0.0844, 0.4758, 0.3723], ["Y", 0.1034, 0.5297, 0.2917], ["O", 0.8958, 0.4151, 0.2654], ["Y", 0.3545, 0.4352, 0.7086], ["O", 0.2207, 0.4224, 0.2849], ["O", 0.7627, 0.9768, 0.4374], ["Y", 0.8933, 0.8176, 0.605], ["O", 0.4834, 0.3014, 0.7031], ["Y", 0.7676, 0.6138, 0.4975], ["Y", 0.6272, 0.5453, 0.368], ["Y", 0.437, 0.6062, 0.2698], ["O", 0.4602, 0.6155, 0.353], ["Y", 0.0896, 0.4449, 0.6629], ["O", 0.5184, 0.7655, 0.4861], ["H", 0.3049, 0.8448, 0.2325], ["H", 0.5762, 0.201, 0.212], ["H", 0.5943, 0.8486, 0.2228], ["H", 0.952, 0.0098, 0.1971], ["H", 0.9521, 0.0259, 0.8855], ["H", 0.2892, 0.3928, 0.927], ["H", 0.5659, 0.4467, 0.8967], ["H", 0.0779, 0.4793, 0.8753]]}, "definitions": "The barrier for holes is the channel's valence edge less the insulator's, and that for electrons is the insulator's conduction edge less the channel's. By our own rule, the glass's valence edge passes over one filled level for every 20 anions, which in oxides usually puts it 0.2 to 0.7 eV under the highest, and with nitrogen can put it further. Its conduction edge passes over up to as many empty levels that are spread over fewer than ten atoms.", "run_times": ["r²SCAN and HSE06 on the channel in our DFT code, 2 runs (3 to 12 atoms): 10 to 58 s each on 16 vCPUs (AMD EPYC).", "melt, quench and vibrations of the glass with PET-MAD, 6 runs (100 atoms): 794 to 1,457 s each on 4 vCPUs (AMD EPYC, Intel Xeon).", "r²SCAN relaxation of the glass in our DFT code, 6 runs (100 atoms): 71 to 793 s each on 16 vCPUs (AMD EPYC, Intel Xeon).", "levels of the glass in our DFT code, once with HSE06 and twice with dielectric-dependent PBE0, 6 runs (100 atoms): 268 to 374 s each on 16 vCPUs (AMD EPYC, Intel Xeon).", "melt and quench of the film with PET-MAD, 16 runs (127 atoms): 957 to 2,877 s each on 4 vCPUs (AMD EPYC, Intel Xeon).", "relaxation of the sheet on the film with PET-MAD and D3, 16 runs (163 atoms): 253 to 617 s each on 4 vCPUs (AMD EPYC, Intel Xeon).", "r²SCAN+rVV10 relaxation of the stack in our DFT code, 16 runs (163 atoms): 69 to 204 s each on 16 vCPUs (AMD EPYC, Intel Xeon)."]}